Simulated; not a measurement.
{"formula": "YPdZnSi2", "space_group": "I-4m2", "property": "orbital make-up of the electronic states", "method": {"name": "r²SCAN, with Löwdin's projections of the states", "program": "our DFT code", "known_error": "In our tests on 61 crystals, our DFT code and VASP agreed within 0.05 eV on a centre and 1 point on a share nine times in ten, but another choice of orbitals often changes a share by 10 to 60% of itself, and typically moves a centre by 0.1 eV, or by 0.3 for an early metal's d and 0.7 for a metal's p."}, "notes": ["Our DFT code projects the states on free atoms' orbitals, made orthogonal by Löwdin's method, and our own script averages over energy, so counts and shares are approximate.", "A shell's centre is the mean energy of the middle 80% of its filled states, over all its element's atoms, and its marks are the means around their 10% and 90% points. Its count includes its share of the bonds, so a formally empty shell has one too.", "In our tests against measurement (in arXiv:1505.05245 and arXiv:2007.11150), r²SCAN put the d states of Zn and Cd 1.6 to 3.2 eV too high.", "Energies are from the Fermi level, and states are counted down to −12 eV, or −17 for Y 4d, Zn 3d and Si 3p. A shell may have gaps between its marks, so its centre is a mean and needn't be a level. Weight in a distant band can pull a mark far out, and the centre too.", "Densities of states are of both spins, and are converged to about 5%, except beside narrow peaks and in dips. Those at the Fermi level are averaged over about 0.1 eV, so beside a steep edge they take in its tail.", "The rest of the states lies in shells that aren't named, such as most elements' outer s, or in no orbital, as between the atoms. Most metals' empty p shells aren't projected on, so their neighbours' counts and shares take in part of that weight.", "The d shell of Y is wide enough to take in part of the neighbours' states, so its weight in the filled states and at the Fermi level can be too high."], "values": {"filled_shells": {"Y 4d": {"electrons_per_atom": 2.3, "centre_eV": -2.93, "lower_mark_eV": -8.4, "upper_mark_eV": -0.6}, "Pd 4d": {"electrons_per_atom": 9.3, "centre_eV": -4.15, "lower_mark_eV": -5.8, "upper_mark_eV": -2.1}, "Zn 3d": {"electrons_per_atom": 9.9, "centre_eV": -8.11, "lower_mark_eV": -8.5, "upper_mark_eV": -7.5}, "Si 3p": {"electrons_per_atom": 3.3, "centre_eV": -3.87, "lower_mark_eV": -7.6, "upper_mark_eV": -1.2}}, "states_at_the_fermi_level_per_eV_per_atom": 0.19, "mean_states_per_eV_per_atom_in_ranges_from_the_fermi_level": {"−1.5 to 0 eV": 0.33, "−0.3 to 0 eV": 0.21, "0 to 0.3 eV": 0.18, "0 to 1.5 eV": 0.26}, "shares_at_the_fermi_level_percent": {"Y 4d": 38, "Si 3p": 35, "Pd 4d": 13, "Zn 3d": 1, "the rest": 13}, "states_at_the_fermi_level_per_eV_per_atom_of_its_element": {"Y 4d": 0.36, "Pd 4d": 0.12, "Zn 3d": 0.009, "Si 3p": 0.17}}, "structure": {"cell": {"a": 4.028, "c": 10.365}, "sites": [["Y", "2a", 0, 0, 0], ["Pd", "2c", 0, 0.5, 0.25], ["Zn", "2d", 0, 0.5, 0.75], ["Si", "4e", 0, 0, 0.3879]], "relaxed_in": "r²SCAN", "starting_structure": "a calculated one from the Alexandria database"}, "ground_state": {"method": "r²SCAN", "program": "our DFT code", "energy_above_hull_meV_per_atom": 0, "magnetic_order": "none"}, "notes_on_the_results": {"notes": ["Within 1.5 eV of the Fermi level the density of states, per eV and atom and averaged over about 0.1 eV, is highest (0.53) at −1.35 eV. Within 1.5 eV of the Fermi level it is lowest (0.17) at +0.35 eV."]}, "run_times": {"this_property": ["Our DFT code, r²SCAN single point with density of states (5 atoms, 10×10×10 k-mesh, 18×18×18 k-mesh for the density of states): 42 s on 4 vCPUs (AMD EPYC)."]}}